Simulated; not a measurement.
{"series": "Guests making the same hops into vacancies of amorphous Ru₇₀Ta₃₀, in which only the guest changes", "guest": "P", "host": "amorphous Ru₇₀Ta₃₀", "what": "One P atom on a site of Ru, hopping into a vacancy of that site's element beside it. A real glass needn't diffuse by vacancies, which can close up, above all when it's warm.", "method": "Plane-wave PAW DFT in our DFT code, in neutral cells at the host's own lattice, with a Gaussian smearing of 0.1 eV and no vibrational terms. r²SCAN relaxed the atoms to about 0.025 eV/Å, and ran climbing-image elastic bands to 0.06, at the one k-point (¼, ¼, ¼) and without the program's default test that a top has only one unstable direction. Its energies are single points with a search for lower electronic states, on a shifted 2×2×2 mesh, with a smooth cutoff centred on 510 eV, and are extrapolated to no smearing. PBEsol and RPBE have the same structures, scaled to the host's volume in that functional, with no relaxation or search of their own, so a very low barrier can come out negative. They start from r²SCAN's state, or for a foreign guest from V to Ni afresh, with a moment on it.", "search": "The learned potential PET-MAD-S 1.6 tried 24 random vacancies, each with up to three of its nearest like atoms. 16 stayed open at both ends of a hop with a barrier, and each took its easiest such hop. r²SCAN ran 12 of them for the host's own atom, and these are among those that it confirmed. So they aren't a fair sample of all its sites, and probably favour that atom over a guest. A guest starts from that atom's band. The potential also relaxed three bowed paths for it, and r²SCAN ran the lowest that went another way, if that was about as low. Other neighbours' hops, and the vacancy's way back round the guest, weren't tried.", "definitions": "The substitution energy is that of exchanging a host atom for the guest, with both elements as reservoirs. It and the binding count from any lower state to which the host relaxed once its atom was put back (host_settled_by_eV). A vacancy's formation energy is against its own element too. The binding is positive where the guest makes the vacancy cheaper to form. The barrier is the path's top over its start. The activation over the host's own atom is the guest's barrier, less that atom's on the same hop and less the binding. An element's reference is its crystal, relaxed in each functional: black P, which swells by over 30% in RPBE; hexagonal close-packed Ru. A rate is (kT/h) exp(−barrier/kT), with that prefactor assumed, for a guest that is already at the start. It ignores the hop back, and so is no rate of diffusion. Neighbours lie within 0.45 Å of the sum of the two covalent radii. Charges and volumes are Bader's, and are null where the program warned of unstable basins at or beside the guest, and for Be, whose charges proved erratic. Moments are Hirshfeld's, and in a host that is otherwise no magnet a small one on the cell alone may be an artefact. atoms_near lists those within 3.6 Å of the guest, by their x, y and z from it in Å. band is at the one k-point, and gives each image's distance of the guest from its start in Å, and its energy in eV. Of the other bands, an unfinished one was usually stopped as too high, so its top is no saddle, and one to no well ends under 0.05 eV below its top. band's_warnings are the program's own codes. estimated_change_at_a_relaxed_volume_eV comes from the pressures and the bulk modulus, and isn't included in any value.", "lab_check": "This missed its check. In 14 cases in glasses of metals alone, changes between guests in the main method's mean activation over the host's own atom were set against those in measured activation energies of diffusion (Hahn et al., 1987; Dörner and Mehrer, 1991; Sharma et al., 1994; Faupel et al., 2003). They were off by a mean of 0.28 eV, or 99% of their measured size, and 3 of the 6 over 0.3 eV had the right sign. No barrier, binding, substitution energy or vacancy's energy was checked by itself.", "known_errors": "Sites differ, and one guest's barriers in one host scatter by a median 60% of their mean. A missed path leaves a barrier too high. Twice as many bowed paths from another seed moved 48 barriers by a mean of 0.000 eV (0.0% of their mean size). Going from the one k-point to the mesh moved 1309 barriers of voids and vacancies by a mean of 0.05 eV (5% of their mean size), and a 3×3×3 mesh then moved 16 voids' barriers by a mean of 0.02 eV (1% of their mean size). VASP's r²SCAN, on the same structures, differed from 23 barriers by a mean of 0.005 eV (0.5% of their mean size). The test of a top's order left 13 voids' barriers unchanged, 12 of them in metallic glasses. Three more, in trial cells of nitrides, gave no comparison, as the repeat found a lower start. No larger cell was tried.", "the_host": {"cells": "3 periodic cells with no surface, chosen from four or five for a low energy and no strong Bragg peak, though so small a cell can be partly ordered or demixed. Learned potentials quenched them from the melt (NEP89, under 1 GPa, at about 100 K/ps; PET-MAD-S 1.6 at about 60 K/ps). The learned PET-MAD-S 1.6 annealed each briefly and kept whichever of 460 or more local disturbances, swaps of unlike atoms among them, lowered it, and r²SCAN relaxed it to about zero stress. Such a glass can still settle further, and a deposited film can be more porous, less pure or crystalline.", "atoms_in_a_cell": {"Ru": 70, "Ta": 30}, "in_r²SCAN_without_spin": {"density_g_cm3": 13.65, "one_cell's_rough_bulk_modulus_GPa": 280, "states_at_the_Fermi_level_per_eV_and_atom": 0.82, "mean_Bader_charges_e": {"Ru": -0.55, "Ta": 1.28}}}, "over_the_hops": {"on_Ru_sites": {"substitution_energy_eV": {"count": 4, "mean": {"r²SCAN": -1.33, "PBEsol": -1.52, "RPBE": -1.17}, "r²SCAN's_range": [-1.53, -1.2], "r²SCAN's_standard_error": 0.08, "methods'_agreement_beyond_0.05_eV": {"on_each_member's_sign": {"agree": 4, "disagree": 0}, "on_each_pair's_order": {"agree": 5, "disagree": 0, "too_close_to_tell": 1}}}, "binding_to_the_vacancy_eV": {"count": 4, "mean": {"r²SCAN": 0.22, "PBEsol": 0.22, "RPBE": 0.2}, "r²SCAN's_range": [-0.26, 0.43], "r²SCAN's_standard_error": 0.16, "methods'_agreement_beyond_0.05_eV": {"on_each_member's_sign": {"agree": 4, "disagree": 0}, "on_each_pair's_order": {"agree": 4, "disagree": 0, "too_close_to_tell": 2}}}, "barrier_eV": {"count": 4, "mean": {"r²SCAN": 0.35, "PBEsol": 0.36, "RPBE": 0.33}, "r²SCAN's_range": [0.16, 0.53], "r²SCAN's_standard_error": 0.1, "methods'_agreement_beyond_0.05_eV": {"on_each_member's_sign": {"agree": 4, "disagree": 0}, "on_each_pair's_order": {"agree": 4, "disagree": 0, "too_close_to_tell": 2}}}, "activation_over_the_host's_own_atom_eV": {"count": 4, "mean": {"r²SCAN": -0.35, "PBEsol": -0.25, "RPBE": -0.27}, "r²SCAN's_range": [-0.63, 0.07], "r²SCAN's_standard_error": 0.15, "methods'_agreement_beyond_0.05_eV": {"on_each_member's_sign": {"agree": 4, "disagree": 0}, "on_each_pair's_order": {"agree": 6, "disagree": 0}}}}}, "hops": [{"hop": 1, "cell": 1, "between_sites_of": "Ru", "barrier_eV": {"r²SCAN": 0.19, "PBEsol": 0.21, "RPBE": 0.18}, "end_over_start_eV": {"r²SCAN": -0.73, "PBEsol": -0.8, "RPBE": -0.72}, "substitution_energy_eV": {"r²SCAN": -1.2, "PBEsol": -1.36, "RPBE": -1.03}, "binding_to_the_vacancy_eV": {"r²SCAN": 0.43, "PBEsol": 0.45, "RPBE": 0.41}, "activation_over_the_host's_own_atom_eV": {"r²SCAN": -0.34, "PBEsol": -0.36, "RPBE": -0.3}, "barrier_of_the_host's_own_atom_eV": {"r²SCAN": 0.1, "PBEsol": 0.12, "RPBE": 0.08}, "vacancy's_formation_energy_with_no_guest_eV": {"r²SCAN": 2.26, "PBEsol": 2.39, "RPBE": 2.13}, "log10_of_the_hop's_rate_per_s": {"100 °C": {"r²SCAN": 10.3, "PBEsol": 10.1, "RPBE": 10.4, "spread": 0.3}, "400 °C": {"r²SCAN": 11.7, "PBEsol": 11.6, "RPBE": 11.8, "spread": 0.2}}, "in_r²SCAN": {"with_no_vacancy": {"distance_from_the_site_Å": 0.2, "neighbours": {"Ru": {"count": 6, "shortest_Å": 2.33, "mean_Å": 2.49}, "Ta": {"count": 4, "shortest_Å": 2.52, "mean_Å": 2.83}}, "charge_e": -0.66, "volume_Å³": 13.8, "moment_μB": 0.0}, "at_the_start": {"neighbours": {"Ru": {"count": 5, "shortest_Å": 2.33, "mean_Å": 2.48}, "Ta": {"count": 4, "shortest_Å": 2.58, "mean_Å": 2.8}}, "charge_e": -0.73, "volume_Å³": 15.5, "moment_μB": 0.0, "atoms_near": "Ru 2.21 -0.40 0.59; Ru -1.53 1.30 1.18; Ru 1.65 0.58 -1.80; Ta -0.65 -0.99 -2.29; Ru -0.76 1.99 -1.48; Ru -2.55 -0.10 -0.75; Ta 0.20 -2.72 0.03; Ta 1.30 2.43 0.07; Ta -2.14 -1.42 1.79; Ru 1.98 -2.07 -1.63"}, "at_the_top": {"neighbours": {"Ru": {"count": 3, "shortest_Å": 2.21, "mean_Å": 2.39}, "Ta": {"count": 5, "shortest_Å": 2.58, "mean_Å": 2.89}}, "charge_e": -0.61, "volume_Å³": 16.1, "moment_μB": 0.0, "atoms_near": "Ru 2.19 -0.17 -0.23; Ru -1.49 1.60 0.43; Ta -1.95 -1.31 1.08; Ta 0.39 -2.55 -0.70; Ru -2.30 0.07 -1.48; Ta 1.81 1.46 1.87; Ru -0.64 0.76 2.87; Ta 1.38 2.64 -0.75; Ta -0.37 -0.72 -3.00; Ru -0.55 2.13 -2.27; Ru 2.36 0.90 -2.54"}, "moving_most_across_the_top": "the guest", "at_the_end": {"neighbours": {"Ru": {"count": 7, "shortest_Å": 2.3, "mean_Å": 2.55}, "Ta": {"count": 4, "shortest_Å": 2.84, "mean_Å": 2.91}}, "charge_e": -0.57, "volume_Å³": 14.1, "moment_μB": 0.0}, "jump_Å": 2.83, "neighbours_left_behind": 6, "other_atoms_that_moved_over_1_Å": [], "band": [[0.0, 0.0], [0.1, 0.09], [0.8, 0.2], [1.4, -0.2], [2.0, -0.37], [2.5, -0.68], [2.8, -0.75]], "moved_with_spin": false, "rise_in_the_cell's_pressure_from_start_to_top_GPa": -0.13, "estimated_change_at_a_relaxed_volume_eV": {"barrier": -0.01}}}, {"hop": 2, "cell": 1, "between_sites_of": "Ru", "barrier_eV": {"r²SCAN": 0.53, "PBEsol": 0.56, "RPBE": 0.5}, "end_over_start_eV": {"r²SCAN": -0.35, "PBEsol": -0.29, "RPBE": -0.27}, "substitution_energy_eV": {"r²SCAN": -1.2, "PBEsol": -1.42, "RPBE": -1.06}, "binding_to_the_vacancy_eV": {"r²SCAN": -0.26, "PBEsol": -0.32, "RPBE": -0.25}, "activation_over_the_host's_own_atom_eV": {"r²SCAN": 0.07, "PBEsol": 0.29, "RPBE": 0.15}, "barrier_of_the_host's_own_atom_eV": {"r²SCAN": 0.73, "PBEsol": 0.59, "RPBE": 0.6}, "vacancy's_formation_energy_with_no_guest_eV": {"r²SCAN": 1.23, "PBEsol": 1.34, "RPBE": 1.17}, "log10_of_the_hop's_rate_per_s": {"100 °C": {"r²SCAN": 5.7, "PBEsol": 5.3, "RPBE": 6.2, "spread": 0.9}, "400 °C": {"r²SCAN": 9.2, "PBEsol": 9.0, "RPBE": 9.4, "spread": 0.4}}, "in_r²SCAN": {"with_no_vacancy": {"distance_from_the_site_Å": 0.4, "neighbours": {"Ru": {"count": 5, "shortest_Å": 2.4, "mean_Å": 2.49}, "Ta": {"count": 3, "shortest_Å": 2.56, "mean_Å": 2.63}}, "charge_e": -0.67, "volume_Å³": 14.4, "moment_μB": 0.0}, "at_the_start": {"neighbours": {"Ru": {"count": 5, "shortest_Å": 2.35, "mean_Å": 2.57}, "Ta": {"count": 3, "shortest_Å": 2.52, "mean_Å": 2.64}}, "charge_e": -0.67, "volume_Å³": 15.8, "moment_μB": 0.0, "atoms_near": "Ru 1.99 -1.16 0.45; Ru -0.88 1.99 1.01; Ru -2.10 -0.42 1.19; Ta -1.84 -0.72 -1.57; Ta 1.70 1.84 0.93; Ru 0.33 0.05 2.70; Ta -0.27 -2.24 1.53; Ru 0.34 -2.65 -1.15; Ru 1.85 -0.87 -2.20; Ru 3.19 0.96 -0.90; Ru -0.62 0.72 -3.32"}, "at_the_top": {"neighbours": {"Ru": {"count": 4, "shortest_Å": 2.31, "mean_Å": 2.56}, "Ta": {"count": 3, "shortest_Å": 2.51, "mean_Å": 2.73}}, "charge_e": -0.61, "volume_Å³": 16.9, "moment_μB": 0.0, "atoms_near": "Ru -0.52 1.30 1.84; Ru -0.04 -0.12 -2.41; Ta -1.49 -1.77 -0.97; Ru -1.50 -1.22 1.73; Ta 2.08 0.91 1.47; Ru -2.74 0.82 0.58; Ta -1.96 1.59 -1.57; Ta 2.20 1.00 -2.22; Ru 2.56 -1.77 1.05; Ru 2.38 -1.71 -1.55; Ru 0.80 -0.70 3.34; Ru 0.93 -3.44 -0.45"}, "moving_most_across_the_top": "the guest", "at_the_end": {"neighbours": {"Ru": {"count": 6, "shortest_Å": 2.36, "mean_Å": 2.58}, "Ta": {"count": 3, "shortest_Å": 2.71, "mean_Å": 2.77}}, "charge_e": -0.53, "volume_Å³": 15.2, "moment_μB": 0.0}, "jump_Å": 2.69, "neighbours_left_behind": 6, "other_atoms_that_moved_over_1_Å": [], "band": [[0.0, 0.0], [0.1, 0.08], [0.5, 0.2], [1.2, 0.5], [1.5, 0.44], [1.5, 0.38], [1.5, 0.4], [2.0, 0.33], [2.5, -0.2], [2.6, -0.34], [2.7, -0.37]], "moved_with_spin": false, "rise_in_the_cell's_pressure_from_start_to_top_GPa": 0.28, "estimated_change_at_a_relaxed_volume_eV": {"barrier": 0.01}}}, {"hop": 3, "cell": 2, "between_sites_of": "Ru", "barrier_eV": {"r²SCAN": 0.52, "PBEsol": 0.52, "RPBE": 0.48}, "end_over_start_eV": {"r²SCAN": -0.25, "PBEsol": -0.34, "RPBE": -0.24}, "substitution_energy_eV": {"r²SCAN": -1.4, "PBEsol": -1.61, "RPBE": -1.26}, "binding_to_the_vacancy_eV": {"r²SCAN": 0.31, "PBEsol": 0.38, "RPBE": 0.3}, "activation_over_the_host's_own_atom_eV": {"r²SCAN": -0.49, "PBEsol": -0.42, "RPBE": -0.39}, "barrier_of_the_host's_own_atom_eV": {"r²SCAN": 0.7, "PBEsol": 0.56, "RPBE": 0.57}, "vacancy's_formation_energy_with_no_guest_eV": {"r²SCAN": 2.41, "PBEsol": 2.62, "RPBE": 2.3}, "log10_of_the_hop's_rate_per_s": {"100 °C": {"r²SCAN": 5.8, "PBEsol": 5.8, "RPBE": 6.4, "spread": 0.6}, "400 °C": {"r²SCAN": 9.2, "PBEsol": 9.2, "RPBE": 9.5, "spread": 0.3}}, "in_r²SCAN": {"with_no_vacancy": {"distance_from_the_site_Å": 0.2, "neighbours": {"Ru": {"count": 8, "shortest_Å": 2.28, "mean_Å": 2.51}, "Ta": {"count": 3, "shortest_Å": 2.65, "mean_Å": 3.02}}, "charge_e": -0.44, "volume_Å³": 12.8, "moment_μB": 0.0}, "at_the_start": {"neighbours": {"Ru": {"count": 7, "shortest_Å": 2.31, "mean_Å": 2.47}, "Ta": {"count": 2, "shortest_Å": 2.63, "mean_Å": 2.9}}, "charge_e": -0.48, "volume_Å³": 13.5, "moment_μB": 0.0, "atoms_near": "Ru -1.82 -0.41 1.37; Ru 2.39 -0.05 -0.11; Ru 0.84 -1.11 1.95; Ru 0.80 -0.34 -2.27; Ru -1.34 -1.55 -1.32; Ru -0.77 2.06 1.27; Ta 0.87 2.26 -1.01; Ru 1.18 -2.47 -0.45; Ta 1.87 1.52 2.07; Ta -1.61 1.12 -2.66; Ta -1.20 -3.07 0.82"}, "at_the_top": {"neighbours": {"Ru": {"count": 5, "shortest_Å": 2.3, "mean_Å": 2.47}, "Ta": {"count": 2, "shortest_Å": 2.53, "mean_Å": 2.57}}, "charge_e": -0.61, "volume_Å³": 14.8, "moment_μB": 0.0, "atoms_near": "Ru -0.69 -2.01 -0.87; Ru -1.11 -0.87 1.87; Ru -0.11 1.68 1.73; Ru 1.51 -0.80 -1.84; Ta 1.61 1.85 -0.61; Ta -0.90 0.59 -2.37; Ru -0.93 2.57 -0.57; Ru 3.00 -0.51 0.32; Ru 1.45 -1.60 2.25; Ru -2.76 1.72 1.03; Ru 1.82 -2.90 -0.05"}, "moving_most_across_the_top": "the guest", "at_the_end": {"neighbours": {"Ru": {"count": 5, "shortest_Å": 2.35, "mean_Å": 2.55}, "Ta": {"count": 4, "shortest_Å": 2.56, "mean_Å": 2.81}}, "charge_e": -0.78, "volume_Å³": 16.1, "moment_μB": 0.0}, "jump_Å": 2.18, "neighbours_left_behind": 5, "other_atoms_that_moved_over_1_Å": [], "band": [[0.0, 0.0], [0.1, 0.05], [0.5, 0.32], [0.9, 0.56], [1.5, 0.54], [1.8, 0.51], [2.1, 0.36], [2.2, 0.24], [2.2, 0.11], [2.2, -0.07], [2.2, -0.17]], "moved_with_spin": false, "rise_in_the_cell's_pressure_from_start_to_top_GPa": 0.06, "estimated_change_at_a_relaxed_volume_eV": {"barrier": 0.0}}}, {"hop": 4, "cell": 3, "between_sites_of": "Ru", "barrier_eV": {"r²SCAN": 0.16, "PBEsol": 0.17, "RPBE": 0.15}, "end_over_start_eV": {"r²SCAN": -0.24, "PBEsol": -0.24, "RPBE": -0.18}, "substitution_energy_eV": {"r²SCAN": -1.53, "PBEsol": -1.68, "RPBE": -1.34}, "binding_to_the_vacancy_eV": {"r²SCAN": 0.39, "PBEsol": 0.37, "RPBE": 0.36}, "activation_over_the_host's_own_atom_eV": {"r²SCAN": -0.63, "PBEsol": -0.53, "RPBE": -0.54}, "barrier_of_the_host's_own_atom_eV": {"r²SCAN": 0.39, "PBEsol": 0.33, "RPBE": 0.33}, "vacancy's_formation_energy_with_no_guest_eV": {"r²SCAN": 1.48, "PBEsol": 1.52, "RPBE": 1.36}, "log10_of_the_hop's_rate_per_s": {"100 °C": {"r²SCAN": 10.8, "PBEsol": 10.6, "RPBE": 10.8, "spread": 0.2}, "400 °C": {"r²SCAN": 12.0, "PBEsol": 11.9, "RPBE": 12.0, "spread": 0.1}}, "in_r²SCAN": {"with_no_vacancy": {"distance_from_the_site_Å": 0.4, "neighbours": {"Ru": {"count": 5, "shortest_Å": 2.35, "mean_Å": 2.39}, "Ta": {"count": 5, "shortest_Å": 2.54, "mean_Å": 2.86}}, "charge_e": -0.68, "volume_Å³": 13.5, "moment_μB": 0.0}, "at_the_start": {"neighbours": {"Ru": {"count": 4, "shortest_Å": 2.3, "mean_Å": 2.36}, "Ta": {"count": 5, "shortest_Å": 2.55, "mean_Å": 2.87}}, "charge_e": -0.66, "volume_Å³": 14.7, "moment_μB": 0.0, "atoms_near": "Ru -1.57 -1.34 -1.01; Ru -0.90 1.75 1.24; Ru 0.64 -2.30 0.18; Ru 2.39 -0.07 0.27; Ta -0.60 1.35 -2.08; Ta 0.86 0.11 2.41; Ta 1.35 -1.27 -2.17; Ta -2.89 1.25 -0.21; Ta 1.28 2.94 -0.10; Ru 1.99 1.30 -2.21"}, "at_the_top": {"neighbours": {"Ru": {"count": 3, "shortest_Å": 2.2, "mean_Å": 2.28}, "Ta": {"count": 4, "shortest_Å": 2.52, "mean_Å": 2.82}}, "charge_e": -0.63, "volume_Å³": 15.6, "moment_μB": 0.0, "atoms_near": "Ru -1.08 -1.15 -1.53; Ru -0.32 2.06 0.91; Ru 1.20 -2.03 -0.24; Ta 1.52 0.43 1.96; Ta 0.04 1.52 -2.33; Ta -2.31 1.49 -0.60; Ru 3.02 0.13 -0.12; Ta -2.21 0.18 2.25; Ru 0.38 -2.24 2.21; Ta 1.93 -1.01 -2.53"}, "moving_most_across_the_top": "the guest", "at_the_end": {"neighbours": {"Ru": {"count": 5, "shortest_Å": 2.31, "mean_Å": 2.52}, "Ta": {"count": 4, "shortest_Å": 2.65, "mean_Å": 2.78}}, "charge_e": -0.74, "volume_Å³": 15.4, "moment_μB": 0.0}, "jump_Å": 2.03, "neighbours_left_behind": 4, "other_atoms_that_moved_over_1_Å": [], "band": [[0.0, 0.0], [0.3, 0.08], [0.8, 0.18], [1.2, 0.08], [1.6, -0.15], [1.8, -0.16], [2.0, -0.2]], "moved_with_spin": false, "rise_in_the_cell's_pressure_from_start_to_top_GPa": 0.04, "estimated_change_at_a_relaxed_volume_eV": {"barrier": 0.0}}}], "run_times": ["r²SCAN relaxations and elastic bands in our DFT code, for a hop into a vacancy, 3 runs (99 atoms): 30 to 74 s each on one H200.", "searches for lower electronic states, and single points in r²SCAN, PBEsol and RPBE, in our DFT code, 6 runs (99 to 100 atoms): 44 to 164 s each on one H200.", "a search for paths on the learned potential PET-MAD-S 1.6, 4 runs (99 atoms): 449 to 644 s each on 4 vCPUs (AMD EPYC, Intel Xeon).", "r²SCAN relaxations and elastic bands in our DFT code, for a hop into a vacancy, 5 runs (99 atoms): 34 to 53 s each on one H100.", "searches for lower electronic states, and single points in r²SCAN, PBEsol and RPBE, in our DFT code, 9 runs (99 to 100 atoms): 45 to 165 s each on one H100.", "r²SCAN relaxations in our DFT code, of a guest on the host's site, 4 runs (100 atoms): 250 to 461 s each on 8 vCPUs (AMD EPYC 9755).", "r²SCAN relaxation of an element's crystal in our DFT code, 2 runs (2 to 4 atoms): 12 to 27 s each on 8 vCPUs (AMD EPYC).", "PBEsol relaxation of an element's crystal in our DFT code, 2 runs (2 to 4 atoms): 9 to 21 s each on 8 vCPUs (AMD EPYC).", "RPBE relaxation of an element's crystal in our DFT code, 2 runs (2 to 4 atoms): 8 to 36 s each on 8 vCPUs (AMD EPYC)."]}